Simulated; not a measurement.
{"formula": "YInSe3", "space_group": "R3m", "property": "electric field gradients and quadrupole couplings", "method": {"name": "r²SCAN+rVV10", "program": "dft", "known_error": "In our tests on 74 crystals, 83 quadrupole couplings of various elements lay typically 10% from the measured ones, and within 25% four times in five, though small ones can be far off."}, "notes": ["The gradients are for atoms at rest. Vzz is the tensor's principal value of largest size. A coupling is the size of eQVzz/h, for the isotope's tabulated quadrupole moment Q (Stone, IAEA, INDC(NDS)-0833, 2021). A site's number counts its element's sites in the structure's order.", "Spin–orbit coupling is left out, which can move the gradients at and beside In. In our tests it moved some heavy elements' by next to nothing, and Bi's in Bi₂Se₃ by over half."], "caution": "The crystal's structure or ground state is in some doubt; see the notes after the results.", "structure": {"cell": {"a": 4.149, "c": 29.091}, "sites": [["Y", "3a", 0, 0, 0], ["In", "3a", 0, 0, 0.4783], ["Se", "3a", 0, 0, 0.3912], ["Se", "3a", 0, 0, 0.6185], ["Se", "3a", 0, 0, 0.8498]], "relaxed_in": "r²SCAN+rVV10", "starting_structure": "a calculated one from the Alexandria database"}, "values": {"sites": {"Y": {"Vzz_1e21_V_per_m2": 1.93, "asymmetry": 0.0}, "In": {"Vzz_1e21_V_per_m2": -4.65, "asymmetry": 0.0, "Vzz_axis": "along c (towards a neighbouring Se)", "isotope": "115In", "quadrupole_coupling_size_MHz": 86.7, "highest_NQR_line_MHz": 14.5}, "Se1": {"Vzz_1e21_V_per_m2": 23.4, "asymmetry": 0.0}, "Se2": {"Vzz_1e21_V_per_m2": 2.51, "asymmetry": 0.0}, "Se3": {"Vzz_1e21_V_per_m2": -13.6, "asymmetry": 0.0}}}, "ground_state": {"method": "r²SCAN+rVV10", "program": "dft", "energy_above_hull_meV_per_atom": 29, "magnetic_order": "none"}, "notes_on_the_results": {"notes": ["By Löwdin's projections, In's p orbital along the axis of Vzz holds 0.53 electrons, and the two across it 0.51 each on average. These counts move charge from anions to cations, so they compare only between sites with like neighbours, and to about 0.03 electron. In our tests an imbalance of under 0.2 electron followed the gradient poorly.", "The remaining notes are on the crystal's structure and ground state.", "At its size, the gap in r²SCAN+rVV10 is typically 20 to 40% too narrow, by our tests, and can be under half the real one."]}, "run_times": {"this_property": ["r²SCAN+rVV10 single point with electric field gradients (5 atoms, 338 k-points): 22 s on 4 vCPUs (Intel Xeon).", "r²SCAN+rVV10 single point (5 atoms, 338 k-points): 24 s on 4 vCPUs (Intel Xeon).", "Together these used 3.1 vCPU-minutes."]}}